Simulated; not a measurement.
{"formula": "YNbNi10", "space_group": "Pmmm", "property": "orbital make-up of the electronic states", "method": {"name": "r²SCAN, with Löwdin's projections of the states", "program": "our DFT code", "known_error": "In our tests on 61 crystals, our DFT code and VASP agreed within 0.05 eV on a centre and 1 point on a share nine times in ten, but another choice of orbitals often changes a share by 10 to 60% of itself, and typically moves a centre by 0.1 eV, or by 0.3 for an early metal's d and 0.7 for a metal's p."}, "notes": ["Our DFT code projects the states on free atoms' orbitals, made orthogonal by Löwdin's method, and our own script averages over energy, so counts and shares are approximate.", "A shell's centre is the mean energy of the middle 80% of its filled states, over all its element's atoms, and its marks are the means around their 10% and 90% points. Its count includes its share of the bonds, so a formally empty shell has one too.", "Energies are from the Fermi level, and states are counted down to −12 eV, or −17 for Y 4d and Nb 4d. A shell may have gaps between its marks, so its centre is a mean and needn't be a level. Weight in a distant band can pull a mark far out, and the centre too.", "Densities of states are of both spins, and are converged to about 5%, except beside narrow peaks and in dips. Those at the Fermi level are averaged over about 0.1 eV, so beside a steep edge they take in its tail.", "The rest of the states lies in shells that aren't named, such as most elements' outer s, or in no orbital, as between the atoms. Most metals' empty p shells aren't projected on, so their neighbours' counts and shares take in part of that weight.", "The d shell of Y is wide enough to take in part of the neighbours' states, so its weight in the filled states and at the Fermi level can be too high.", "The remaining notes are on the crystal's structure and ground state.", "r²SCAN can give a metal moments that are too large, or that the real one lacks, and can choose the wrong order."], "values": {"filled_shells": {"Y 4d": {"electrons_per_atom": 2.3, "centre_eV": -2.82, "lower_mark_eV": -5.2, "upper_mark_eV": -0.8}, "Nb 4d": {"electrons_per_atom": 4.2, "centre_eV": -2.93, "lower_mark_eV": -5.1, "upper_mark_eV": -0.6}, "Ni 3d": {"electrons_per_atom": 8.8, "centre_eV": -2.17, "lower_mark_eV": -4.0, "upper_mark_eV": -0.7}}, "states_at_the_fermi_level_per_eV_per_atom": 0.78, "mean_states_per_eV_per_atom_in_ranges_from_the_fermi_level": {"−1.5 to 0 eV": 1.91, "−0.3 to 0 eV": 0.82, "0 to 0.3 eV": 0.9, "0 to 1.5 eV": 0.76}, "shares_at_the_fermi_level_percent": {"Ni 3d": 77, "Nb 4d": 10, "Y 4d": 3, "the rest": 11}, "states_at_the_fermi_level_per_eV_per_atom_of_its_element": {"Y 4d": 0.25, "Nb 4d": 0.95, "Ni 3d": 0.72}}, "structure": {"cell": {"a": 3.921, "b": 4.714, "c": 8.191}, "sites": [["Y", "1a", 0, 0, 0], ["Nb", "1g", 0, 0.5, 0.5], ["Ni", "1d", 0.5, 0, 0.5], ["Ni", "1f", 0.5, 0.5, 0], ["Ni", "2q", 0, 0, 0.3432], ["Ni", "2r", 0, 0.5, 0.1813], ["Ni", "4v", 0.5, 0.2554, 0.2597]], "relaxed_in": "r²SCAN", "starting_structure": "a calculated one from the Alexandria database"}, "ground_state": {"method": "r²SCAN", "program": "our DFT code", "energy_above_hull_meV_per_atom": 88, "magnetic_order": "ferromagnetic"}, "notes_on_the_results": {"notes": ["Within 1.5 eV of the Fermi level the density of states, per eV and atom and averaged over about 0.1 eV, is highest (2.88) at −1.10 eV. Within 1.5 eV of the Fermi level it is lowest (0.48) at +1.45 eV."]}, "run_times": {"this_property": ["Our DFT code, r²SCAN single point with density of states (12 atoms, 360 k-points, 1,904-point k-mesh for the density of states, spin-polarised): 3.0 min on 16 vCPUs (Intel Xeon)."]}}